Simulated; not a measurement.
{"formula": "(NH4)2RuCl6", "space_group": "Fm-3m", "property": "magnetic ground state among collinear orders", "method": {"name": "r²SCAN+rVV10", "program": "dft", "known_error": "On insulators without a U in our tests, it told rightly whether a magnet has a net moment or is an antiferromagnet in 124 of 135, missed measured ordered moments by 0.4 μB on average, and gave an order to 9 of 22 that really have none. Its competing phases and elements may have used any of our builds. Put on one zero, their energies agreed within 0.13 meV per atom in nine of ten, but about one magnetic run in fifty ended in another state."}, "notes": ["The moments are spins alone, and a site's is that within a sphere whose radius is about 0.4 of its atom's shortest bond. That holds only a third to three quarters of a 4d or 5d ion's spin.", "Without a U, the gap in r²SCAN+rVV10 of a compound with moments on an open d shell can be several times too narrow."], "caution": "Some of these results are doubtful; see the notes after them.", "values": {"magnetic_order": "ferromagnetic", "kind_of_order_is_decided_in_this_method": true, "net_moment_μB_per_formula_unit": 2.0, "magnetisation_T": 0.1, "site_moments_μB": {"Ru": 1.35, "Cl": 0.05}, "list_of_orders_from_another_structure_or_filling": [{"order": "parallel spins", "energy_meV_per_magnetic_atom": 0}, {"order": "spins opposed in 1/3 of the Ru–Ru pairs at 6.85 Å", "energy_meV_per_magnetic_atom": 1.5}, {"order": "spins opposed in 2/3 of the Ru–Ru pairs at 6.85 Å", "energy_meV_per_magnetic_atom": 2.7}, {"order": "spins opposed in all of the Ru–Ru pairs at 6.85 Å", "energy_meV_per_magnetic_atom": 73}]}, "structure": {"cell": {"a": 9.711}, "sites": [["N", "8c", 0.25, 0.25, 0.25], ["H", "32f", 0.3109, 0.3109, 0.3109], ["Ru", "4a", 0, 0, 0], ["Cl", "24e", 0.2404, 0, 0]], "relaxed_in": "r²SCAN+rVV10", "starting_structure": "a calculated one from the Open Quantum Materials Database"}, "ground_state": {"method": "r²SCAN+rVV10", "program": "dft", "energy_above_hull_meV_per_atom": 0}, "notes_on_the_results": {"notes": ["By their coarse meshes of k-points, the list's energies can be several meV off.", "The runs in the list of orders had another structure, spin state or filling of the orbitals than the ground state, so their energies don't measure the coupling of its spins.", "This is the lowest state found from 12 collinear starts. The list's distances and energies, per Ru, are from rougher runs with fewer k-points, on one structure close to the final one. With the two compared states relaxed and with the full k-points, the best other state lies 1.4 meV per Ru higher.", "Parallel spins gain 80 meV per Ru on leaving the crystal's symmetry, under which the electrons share a degenerate level's orbitals equally. That comes from filling some of those orbitals rather than others, together with the distortion, and mostly from the filling if the atoms hardly move.", "A distortion to a lower symmetry strains the crystal by up to 0.5% and shifts atoms by up to 0.01 Å, which is averaged out in the structure that is given.", "The ground state leaves out spin–orbit coupling, which is strong on Ru, and can change or remove the moments, and with them the order and any gap."]}}